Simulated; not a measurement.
{"formula": "Pd4Cu3Al2", "space_group": "P-3m1", "property": "Bader charges", "method": {"name": "r²SCAN, with Bader's analysis of the density", "program": "our DFT code", "known_error": "In our tests on over 100 crystals, our DFT code's and VASP's mean charges of an element differed by 0.01 e in the median, and by about 0.3 e at most, in perchlorates, where our DFT code's match a calculation with all the electrons."}, "notes": ["Sites are numbered by element in the order of the structure's list, and are given only where an element's atoms differ by 0.05 e or more.", "A Bader charge is not an oxidation state: in a salt it's usually smaller, and in an alloy it also counts how the atoms share the space.", "Our own script averages the atoms' charges, and gives any maximum of the density on a bond between two like atoms of a non-metal or metalloid to those atoms.", "Electrons between the atoms, as in an electride, count as an atom's unless the density has a maximum there."], "values": {"mean_charges_e": {"Pd": -0.97, "Cu": 0.04, "Al": 1.88}, "charges_of_unlike_sites_e": {"Pd1": -0.94, "Pd2": -1.0, "Cu1": 0.18, "Cu2": -0.03}, "mean_basin_volumes_Å3": {"Pd": 18.2, "Cu": 11.8, "Al": 6.2}}, "structure": {"cell": {"a": 4.195, "c": 7.898}, "sites": [["Pd", "2c", 0, 0, 0.3243], ["Pd", "2d", "1/3", "2/3", 0.1112], ["Cu", "1a", 0, 0, 0], ["Cu", "2d", "1/3", "2/3", 0.4598], ["Al", "2d", "1/3", "2/3", 0.7779]], "relaxed_in": "r²SCAN", "starting_structure": "a calculated one from the Alexandria database"}, "ground_state": {"method": "r²SCAN", "program": "our DFT code", "energy_above_hull_meV_per_atom": 30, "magnetic_order": "none"}, "run_times": {"this_property": ["Our DFT code, r²SCAN single point with Bader charges (9 atoms, 972 k-points): 43 s on 4 vCPUs (AMD EPYC)."]}}